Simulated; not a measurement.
{"formula": "Dy2O3", "space_group": "Ia-3", "property": "a dopant's or impurity's charge states, levels and formation energy", "of": {"defect": "interstitial P"}, "series": ["Guests between the atoms in Dy2O3 (Ia-3)", "P between the atoms in different crystals"], "results": {"r²SCAN": {"method": {"name": "r²SCAN supercell at one k-point, searched from several starting structures in PBEsol, corrected for its size, and set against HSE06's band edges, with the energies of the states that are stable or nearly so from a larger supercell of 160 atoms", "program": "VASP 6.6.1 for the supercells and the alignment of the band edges, and our DFT code for the host's permittivities, gap in HSE06 and competing phases, with our own scripts for the search, the relaxations and the size correction", "known_error": "As it's run here, against 10 measured levels of interstitials (all in Si or Ge), this method was 0.08 eV off on average, or 7% of the gap (18% at worst), where guessing mid-gap is 27% off. Any that it didn't find in the gap (2) count as at its edge. That passed our mark. The tests of the method as it's run here weren't blind: the calculation, and our rules for which values count, were refined after results on those cases had been seen, though nothing was fitted to them. Formation energies were checked only for 8 interstitial 3d metals in Si, and were 0.43 eV (16%) from measured ones on average, and mostly too low.", "formation_energies": "They are VASP's, all lowered by 0.16 eV, which is our DFT code's difference from it on single points at a charge of +3, each with its own elements. That is because VASP's PAW files here are lighter. For these runs in our DFT code, VASP's structures were stretched evenly by 0.67% in length, to its own lattice for this crystal. At a charge of −3 the shifted energy still lies about 0.24 eV above our DFT code's."}, "values": {"host_band_gap_in_HSE06_eV": 5.45, "stable_charges": [5, 3, 1, -1, -3], "transition_levels": [{"charges": "+5/+3", "above_valence_band_eV": 2.06, "below_conduction_band_eV": 3.39}, {"charges": "+3/+1", "above_valence_band_eV": 3.24, "below_conduction_band_eV": 2.21}, {"charges": "+1/-1", "above_valence_band_eV": 3.67, "below_conduction_band_eV": 1.78}, {"charges": "-1/-3", "above_valence_band_eV": 4.0, "below_conduction_band_eV": 1.45}], "formation_energy_with_fermi_level_at_valence_band_top_eV": {"+5": -10.11, "+3": -5.99, "+2": -2.21, "+1": 0.49, "0": 4.44, "-1": 7.83, "-2": 12.11, "-3": 15.84}, "formation_energy_with_fermi_level_in_mid_gap_eV": 2.19, "growth_for_these_energies": {"chemical_potentials_from_elements_at_0_K_eV": {"P": 0.0}}, "capture_of_a_carrier": {"charge_before": -1, "captures": "hole", "zero_phonon_line_eV": 3.39, "relaxation_energy_eV": 1.03, "mean_phonon_energy_meV": 55, "huang_rhys_factor": 18.8, "classical_barrier_to_nonradiative_capture_eV": 1.36, "emission_peak_if_radiative_eV": 2.36, "emission_width_at_300_K_eV": 0.63}}, "bader_charges": {"method": "Bader's partition of r²SCAN's density in our DFT code, on VASP's structures and spins, in units of e. They are usually much smaller than formal charges. For these runs in our DFT code, VASP's structures were stretched evenly by 0.67% in length, to its own lattice for this crystal.", "by_the_cell's_charge": {"+5": {"guest": 3.84, "nearest_neighbours": [{"element": "O", "count": 4, "mean_charge": -1.57, "in_the_perfect_crystal": -1.44}]}, "+3": {"guest": 2.28, "nearest_neighbours": [{"element": "O", "count": 3, "mean_charge": -1.54, "in_the_perfect_crystal": -1.44}]}, "+1": {"guest": 0.8, "nearest_neighbours": [{"element": "O", "count": 2, "mean_charge": -1.49, "in_the_perfect_crystal": -1.44}]}, "−1": {"guest": -0.45, "nearest_neighbours": [{"element": "O", "count": 2, "mean_charge": -1.39, "in_the_perfect_crystal": -1.44}]}, "−3": {"guest": -1.67, "nearest_neighbours": [{"element": "Dy", "count": 4, "mean_charge": 2.02, "in_the_perfect_crystal": 2.16}, {"element": "O", "count": 2, "mean_charge": -1.42, "in_the_perfect_crystal": -1.44}]}}}, "second_code": {"method": "Our DFT code repeated the stable states in r²SCAN as single points on VASP's structures and spins, with its own PAW files and its own energies of the elements. It then searched each for a lower electronic state, with the spin free and the atoms held. The structures, the band edges, any change in a larger supercell and any hydrogen-like estimate are taken from the first calculation, so those aren't checked. For these runs in our DFT code, VASP's structures were stretched evenly by 0.67% in length, to its own lattice for this crystal.", "levels_above_valence_band": {"(+5/+3)": {"VASP_eV": 2.06, "dft_eV": 2.12, "difference_as_percent_of_the_gap": 1.1}, "(+3/+1)": {"VASP_eV": 3.24, "dft_eV": 3.23, "difference_as_percent_of_the_gap": -0.1}, "(+1/−1)": {"VASP_eV": 3.67, "dft_eV": 3.63, "difference_as_percent_of_the_gap": -0.7}, "(−1/−3)": {"VASP_eV": 4.0, "dft_eV": 3.93, "difference_as_percent_of_the_gap": -1.3}}, "formation_energy_from_the_elements_in_mid_gap": {"VASP_eV": 2.35, "dft_eV": 2.19, "difference_as_percent": -6.6}, "search_by_charge": {"+5": "It found no state more than 0.05 eV lower.", "+3": "It found no state more than 0.05 eV lower.", "+1": "It found no state more than 0.05 eV lower.", "−1": "It found no state more than 0.05 eV lower.", "−3": "It found no state more than 0.05 eV lower."}}, "g0w0": {"method": "Our DFT code ran G₀W₀ from r²SCAN, without spin–orbit coupling, on the host's own cell, with a k-mesh of 2×2×2, and on the defect's closed shells, with the supercell's 80 sites and one k-point. A closed shell's quasiparticle gives the level with the atoms held, and our own code corrects that for the cell's size, taking its charge as a point. VASP's energy of the relaxation that follows is added where an electron leaves, and subtracted where one arrives. A level that takes several electrons at once is the mean of its steps. These levels weren't converged in the cell's size or checked against measurements, and a d or f level can depend strongly on the functional from which G₀W₀ starts.", "host's_gap_eV": 5.9, "levels": {"(+3/+1)": {"r²SCAN's_level_as_percent_of_HSE06's_gap": 59, "G₀W₀'s_level_above_its_valence_band_eV": 3.44, "as_percent_of_its_gap": 58, "steps": [{"from_charge": 3, "to_charge": 2, "G₀W₀'s_level_with_the_atoms_held_eV": 5.33, "r²SCAN's_relaxation_energy_eV": 1.28, "change_in_a_larger_supercell_eV": -0.02}, {"from_charge": 1, "to_charge": 2, "G₀W₀'s_level_with_the_atoms_held_eV": 1.86, "r²SCAN's_relaxation_energy_eV": 1.01, "change_in_a_larger_supercell_eV": -0.03}]}, "(+1/−1)": {"r²SCAN's_level_as_percent_of_HSE06's_gap": 67, "doubt": "Our DFT code warned of this quasiparticle, or it mixes several of r²SCAN's orbitals.", "G₀W₀'s_level_above_its_valence_band_eV": 3.92, "as_percent_of_its_gap": 66, "steps": [{"from_charge": 1, "to_charge": 0, "G₀W₀'s_level_with_the_atoms_held_eV": 5.99, "r²SCAN's_relaxation_energy_eV": 1.66, "change_in_a_larger_supercell_eV": -0.04}, {"from_charge": -1, "to_charge": 0, "G₀W₀'s_level_with_the_atoms_held_eV": 2.56, "r²SCAN's_relaxation_energy_eV": 1.03, "change_in_a_larger_supercell_eV": -0.03}]}}}}, "HSE06": {"method": {"name": "HSE06 supercell at one k-point, with the atoms relaxed from where r²SCAN left them after a search in PBEsol, and corrected for its size, with r²SCAN's changes of energy in a larger supercell of 160 atoms", "program": "Our DFT code, after the semilocal runs in VASP 6.6.1, with our own scripts for the search, the relaxations and the size correction", "known_error": "As it's run here, against 9 measured levels of interstitials (all in Si or Ge), this method was 0.13 eV off on average, or 12% of the gap (28% at worst), where guessing mid-gap is 26% off. Any that it didn't find in the gap (2) count as at its edge. That missed our pass mark, since it lacked over a fifth of the levels. It gave no value for 1 more. The tests of the method as it's run here weren't blind: the calculation, and our rules for which values count, were refined after results on those cases had been seen, though nothing was fitted to them."}, "values": {"host_band_gap_eV": 5.46, "stable_charges": [5, 3, 1, -1, -3], "transition_levels": [{"charges": "+5/+3", "above_valence_band_eV": 2.07, "below_conduction_band_eV": 3.4}, {"charges": "+3/+1", "above_valence_band_eV": 3.33, "below_conduction_band_eV": 2.14}, {"charges": "+1/-1", "above_valence_band_eV": 3.72, "below_conduction_band_eV": 1.74}, {"charges": "-1/-3", "above_valence_band_eV": 4.07, "below_conduction_band_eV": 1.39}]}}, "DD-RSH-CAM": {"method": {"name": "DD-RSH-CAM supercell at one k-point, with the atoms relaxed from where r²SCAN left them after a search in PBEsol, and corrected for its size, with r²SCAN's changes of energy in a larger supercell of 160 atoms", "program": "Our DFT code, after the semilocal runs in VASP 6.6.1, with our own scripts for the search, the relaxations and the size correction", "known_error": "As it's run here, against 9 measured levels of interstitials (all in Si or Ge), this method was 0.23 eV off on average, or 20% of the gap (54% at worst), and mostly too high, where guessing mid-gap is 26% off. Any that it didn't find in the gap (2) count as at its edge. That missed our pass mark, since it lacked over a fifth of the levels. It gave no value for 1 more. The tests of the method as it's run here weren't blind: the calculation, and our rules for which values count, were refined after results on those cases had been seen, though nothing was fitted to them."}, "values": {"host_band_gap_eV": 6.73, "stable_charges": [5, 3, 1, -1, -3], "transition_levels": [{"charges": "+5/+3", "above_valence_band_eV": 3.2, "below_conduction_band_eV": 3.52}, {"charges": "+3/+1", "above_valence_band_eV": 4.36, "below_conduction_band_eV": 2.37}, {"charges": "+1/-1", "above_valence_band_eV": 4.73, "below_conduction_band_eV": 1.99}, {"charges": "-1/-3", "above_valence_band_eV": 5.03, "below_conduction_band_eV": 1.69}]}}}, "agreement": "The functionals r²SCAN, HSE06 and DD-RSH-CAM agree that this defect can turn positive (a donor level) or negative (an acceptor level), and that it is stable at a charge of +5, +3, +1, −1 and −3. A level counts here however deep it is, and needn't dope the crystal. Of the levels that can be compared, (+5/+3) differs most: r²SCAN, HSE06 and DD-RSH-CAM put it 38%, 38% and 48% of the way up their gaps, and differ by 10% of the gap. These results aren't independent: the hybrids start from r²SCAN's structures and spins, or from each other's, and try no other charge, and r²SCAN takes HSE06's band edges.", "formation_energy_from_the_elements_in_mid_gap": {"about": "The guest comes from its element at 0 K, and any atom that it replaces returns to its own, so no compound limits their chemical potentials. The Fermi level is in the middle of HSE06's gap, and each method has its own lowest charge there. The elements have r²SCAN's structures and magnetic orders in each method, but for weak moments and moves worth under 0.05 eV, and any change that r²SCAN found in a larger supercell is added in each. Unless it's noted otherwise, the r²SCAN and rev-vdW-DF2 values are VASP's, shifted by our DFT code's difference from it on single points in r²SCAN. The HSE06 value comes from the same code and supercells as its levels, with no dispersion forces. The rev-vdW-DF2 value comes from single points in VASP on r²SCAN's structures and spins, at each charge within 0.5 eV of the lowest in r²SCAN. HSE06's and rev-vdW-DF2's formation energies haven't been checked against measurements.", "r²SCAN": {"program": "VASP, shifted towards our DFT code", "charge": 3, "energy_eV": 2.19}, "HSE06": {"no_value": "It isn't settled in this method."}, "rev-vdW-DF2": {"program": "VASP, shifted towards our DFT code", "charge": 3, "energy_eV": 2.42}, "agreement": {"on_the_sign": "they agree", "spread_eV": 0.23, "spread_as_percent_of_the_mean_size": 10}}, "explaining_quantities": {"about": "These are for the first supercell, and the charges that came out stable, except those whose energy is only an estimate. Each functional relaxes from the last one's structure, and stops once it's predicted to gain under 8 meV more (16 in r²SCAN, after its first step), so distances may be a few hundredths of an Å off its own minimum, or still the last one's. One k-point can split bonds that should be equal, by as much as 6% for a soft centre in a narrow gap, and so a splitting of that size doesn't show a real distortion. A guest's move off its site may be false too. Orbitals are Kohn–Sham ones at the supercell's one k-point, which misses the band edges, and count from that functional's own valence-band top with no correction for the cell's charge, so they aren't transition levels. The nearest atoms needn't all be bonded.", "host_band_edges_on_r²SCAN's_structure_with_the_mean_potentials_aligned": {"r²SCAN": {"valence_band_top_eV": 0.0, "conduction_band_bottom_eV": 4.52}, "HSE06": {"valence_band_top_eV": -0.75, "conduction_band_bottom_eV": 4.7}}, "host_static_permittivity_in_r²SCAN_principal_values": [12.7, 12.7, 12.7], "r²SCAN": {"moments_and_shares": "within VASP's atomic spheres", "by_charge": {"+5": {"nearest_atoms_Å": {"O": [1.55, 1.55, 1.55, 1.55]}, "largest_move_of_a_host_atom_Å": 0.97, "the_cell's_moment_μB": 0, "highest_filled_orbital": {"eV": -0.14, "percent_on_the_guest": 0}, "lowest_empty_orbital": {"eV": 4.04, "percent_on_the_guest": 2}}, "+3": {"nearest_atoms_Å": {"O": [1.61, 1.61, 1.61], "Dy": [2.73]}, "largest_move_of_a_host_atom_Å": 1.07, "the_cell's_moment_μB": 0, "highest_filled_orbital": {"eV": 0.41, "percent_on_the_guest": 21}, "lowest_empty_orbital": {"eV": 4.6, "percent_on_the_guest": 1}}, "+1": {"nearest_atoms_Å": {"O": [1.68, 1.69], "Dy": [2.65, 2.74]}, "largest_move_of_a_host_atom_Å": 0.61, "the_cell's_moment_μB": 0, "highest_filled_orbital": {"eV": 2.0, "percent_on_the_guest": 34}, "lowest_empty_orbital": {"eV": 4.69, "percent_on_the_guest": 13}}, "-1": {"no_atom_moved_in_this_functional": true, "nearest_atoms_Å": {"O": [1.91, 1.94], "Dy": [2.46, 2.78]}, "largest_move_of_a_host_atom_Å": 0.41, "the_cell's_moment_μB": 0, "highest_filled_orbital": {"eV": 2.14, "percent_on_the_guest": 28}, "lowest_empty_orbital": {"eV": 4.99, "percent_on_the_guest": 1}}, "-3": {"nearest_atoms_Å": {"Dy": [2.47, 2.53, 2.57, 2.95], "O": [2.76, 2.88]}, "largest_move_of_a_host_atom_Å": 2.87, "the_cell's_moment_μB": 0, "highest_filled_orbital": {"eV": 2.1, "percent_on_the_guest": 30}, "lowest_empty_orbital": {"eV": 4.93, "percent_on_the_guest": 0}}}}, "HSE06": {"moments_and_shares": "Hirshfeld's and Voronoi's, in our DFT code", "by_charge": {"+5": {"nearest_atoms_Å": {"O": [1.54, 1.54, 1.54, 1.54]}, "largest_move_of_a_host_atom_Å": 0.98, "the_cell's_moment_μB": 0, "highest_filled_orbital": {"eV": -0.14, "percent_on_the_guest": 0}, "lowest_empty_orbital": {"eV": 5.04, "percent_on_the_guest": 1}}, "+3": {"nearest_atoms_Å": {"O": [1.61, 1.61, 1.61], "Dy": [2.74]}, "largest_move_of_a_host_atom_Å": 1.09, "the_cell's_moment_μB": 0, "highest_filled_orbital": {"eV": 0.56, "percent_on_the_guest": 31}, "lowest_empty_orbital": {"eV": 5.6, "percent_on_the_guest": 1}}, "+1": {"nearest_atoms_Å": {"O": [1.66, 1.67], "Dy": [2.65, 2.72]}, "largest_move_of_a_host_atom_Å": 0.6, "the_cell's_moment_μB": 0, "highest_filled_orbital": {"eV": 2.25, "percent_on_the_guest": 47}, "lowest_empty_orbital": {"eV": 5.73, "percent_on_the_guest": 22}}, "-1": {"nearest_atoms_Å": {"O": [1.91, 1.93], "Dy": [2.43, 2.77]}, "largest_move_of_a_host_atom_Å": 0.4, "the_cell's_moment_μB": 0, "highest_filled_orbital": {"eV": 2.36, "percent_on_the_guest": 43}, "lowest_empty_orbital": {"eV": 5.94, "percent_on_the_guest": 1}}, "-3": {"nearest_atoms_Å": {"Dy": [2.48, 2.53, 2.57, 2.96], "O": [2.72, 2.87]}, "largest_move_of_a_host_atom_Å": 2.86, "the_cell's_moment_μB": 0, "highest_filled_orbital": {"eV": 2.47, "percent_on_the_guest": 50}, "lowest_empty_orbital": {"eV": 5.89, "percent_on_the_guest": 1}}}}, "DD-RSH-CAM": {"moments_and_shares": "Hirshfeld's and Voronoi's, in our DFT code", "by_charge": {"+5": {"nearest_atoms_Å": {"O": [1.52, 1.52, 1.52, 1.52]}, "largest_move_of_a_host_atom_Å": 1.0, "the_cell's_moment_μB": 0, "highest_filled_orbital": {"eV": -0.14, "percent_on_the_guest": 0}, "lowest_empty_orbital": {"eV": 6.33, "percent_on_the_guest": 1}}, "+3": {"nearest_atoms_Å": {"O": [1.59, 1.59, 1.59], "Dy": [2.73]}, "largest_move_of_a_host_atom_Å": 1.09, "the_cell's_moment_μB": 0, "highest_filled_orbital": {"eV": 0.86, "percent_on_the_guest": 36}, "lowest_empty_orbital": {"eV": 6.92, "percent_on_the_guest": 1}}, "+1": {"nearest_atoms_Å": {"O": [1.64, 1.64], "Dy": [2.65, 2.73]}, "largest_move_of_a_host_atom_Å": 0.59, "the_cell's_moment_μB": 0, "highest_filled_orbital": {"eV": 2.73, "percent_on_the_guest": 49}, "lowest_empty_orbital": {"eV": 7.12, "percent_on_the_guest": 7}}, "-1": {"nearest_atoms_Å": {"O": [1.9, 1.92], "Dy": [2.44, 2.79]}, "largest_move_of_a_host_atom_Å": 0.42, "the_cell's_moment_μB": 0, "highest_filled_orbital": {"eV": 2.8, "percent_on_the_guest": 46}, "lowest_empty_orbital": {"eV": 7.25, "percent_on_the_guest": 1}}, "-3": {"nearest_atoms_Å": {"Dy": [2.47, 2.53, 2.57, 2.97], "O": [2.72, 2.87]}, "largest_move_of_a_host_atom_Å": 2.86, "the_cell's_moment_μB": 0, "highest_filled_orbital": {"eV": 2.83, "percent_on_the_guest": 52}, "lowest_empty_orbital": {"eV": 7.21, "percent_on_the_guest": 1}}}}}, "structure": {"host": {"relaxed_in": "r²SCAN", "relaxed_by": "VASP 6.6.1", "cell": {"a": 10.599}, "sites": [["Dy", "8a", 0, 0, 0], ["Dy", "24d", 0.2823, 0, 0.25], ["O", "48e", 0.0986, 0.1412, 0.6295]], "starting_structure": "a calculated one from the Materials Project"}, "defect_in_r²SCAN": {"supercell_vectors_Å": [[0.0, 0.0, -10.599], [0.0, 10.599, 0.0], [10.599, 0.0, 0.0]], "the_16_nearest_atoms_from_the_guest_by_charge_Å": {"+5": [["O", 0.88, 0.86, 0.93], ["O", 0.88, -0.86, -0.94], ["O", -0.82, -0.96, 0.89], ["O", -0.83, 0.96, -0.89], ["O", -1.96, 1.41, 1.54], ["O", -1.96, -1.42, -1.54], ["Dy", 2.89, 0.0, 0.0], ["Dy", -2.95, 0.0, 0.0], ["Dy", -0.58, 0.15, 2.95], ["Dy", -0.58, -0.15, -2.95], ["Dy", -0.54, 2.94, 0.4], ["Dy", -0.53, -2.94, -0.4], ["O", 0.96, 1.29, -3.69], ["O", 0.96, -1.29, 3.69], ["O", 3.43, 1.38, -1.63], ["O", 3.43, -1.38, 1.63]], "+3": [["O", 0.22, 0.19, -1.59], ["O", -1.59, 0.22, 0.19], ["O", 0.19, -1.59, 0.23], ["Dy", -1.58, -1.58, -1.58], ["Dy", -0.85, 1.75, 2.1], ["Dy", 2.11, -0.85, 1.75], ["Dy", 1.74, 2.11, -0.85], ["O", 2.98, 0.44, 0.04], ["O", 0.04, 2.98, 0.44], ["O", 0.44, 0.05, 2.98], ["O", 0.14, -2.56, -2.44], ["O", -2.44, 0.14, -2.56], ["O", -2.56, -2.44, 0.14], ["Dy", 1.74, -3.26, -1.02], ["Dy", -3.27, -1.02, 1.75], ["Dy", -1.02, 1.75, -3.27]], "+1": [["O", 0.8, 1.41, 0.43], ["O", 0.76, -0.53, -1.41], ["Dy", 2.65, 0.14, -0.18], ["Dy", -0.89, 0.01, 2.59], ["O", -2.0, -1.52, 1.18], ["Dy", -0.89, -2.65, -0.44], ["Dy", -3.02, 0.14, -0.18], ["O", -2.2, 1.53, 1.43], ["Dy", -0.86, 0.22, -2.91], ["Dy", -0.87, 2.92, 0.05], ["O", -1.9, 1.79, -1.58], ["O", -2.21, -1.25, -1.8], ["O", 3.14, -1.25, 1.48], ["O", 0.7, -1.24, 3.56], ["O", 0.26, -3.71, 1.12], ["O", 3.14, 1.55, -1.84]], "-1": [["O", -1.28, 1.39, 0.33], ["O", 1.29, -1.41, 0.32], ["Dy", 0.0, -0.01, 2.46], ["Dy", 0.09, 2.6, -0.98], ["Dy", -0.08, -2.6, -0.98], ["Dy", -2.66, 0.29, -0.99], ["Dy", 2.66, -0.29, -0.99], ["O", 1.67, 1.34, -2.17], ["O", -1.66, -1.34, -2.18], ["Dy", 0.0, 0.0, -3.23], ["O", -1.36, 1.62, -2.48], ["O", 1.36, -1.62, -2.49], ["O", 1.4, 1.66, 2.96], ["O", -1.4, -1.67, 2.97], ["O", -1.55, 1.32, 3.36], ["O", 1.56, -1.33, 3.36]], "-3": [["Dy", 2.2, -0.81, -0.78], ["Dy", -1.27, 2.17, -0.32], ["Dy", -1.22, -0.67, 2.16], ["O", 0.45, -1.91, -1.94], ["O", -2.48, 0.83, 1.21], ["Dy", 1.49, 1.61, 1.97], ["O", 2.98, 0.82, 0.58], ["O", -2.3, 1.01, -1.9], ["Dy", -1.0, -0.56, -3.04], ["O", -2.25, -2.22, 0.76], ["O", 0.34, 3.29, 0.99], ["Dy", -1.05, -3.18, -0.89], ["O", -0.05, 0.82, 3.43], ["Dy", -3.47, -0.5, -0.45], ["O", 2.84, -2.08, 0.96], ["O", -0.08, 3.19, -1.9]]}}}, "notes": {"on all the methods": ["Charges from +5 to −3 were calculated, in a supercell of 80 atoms whose images lie 10.6 Å apart. There, at one mean-value k-point, away from Γ, VASP relaxed 124 defect structures with PBEsol, and then, with r²SCAN, the best at each charge that the defect held. A relaxation stops, often at its first step in the second functional, once it is predicted to gain under 4 meV more in the first or 8 meV in the second (16 after its first step), and that gain is counted. One that runs out of steps may have up to 50 meV left. The size correction (after Kumagai and Oba) uses a static permittivity of 12.7. Of the structures in PBEsol, 72 began from random places, at charges of +5, +3, +1, 0, −1 and −3. Where PBEsol left other forms near the best there, the lowest few were relaxed in r²SCAN too. Last, 15 in PBEsol began from the best structure of a nearby charge. That stage, with its finds carried to nearby charges, lowered the first supercell's own state by 1.50 eV at −2 and 2.04 eV at −3. Since the first supercell's size can decide between close structures, one more of them, at a charge of −1, was relaxed in r²SCAN in a larger one too. No clearly lower state came of that.", "Only its likeliest places and some random ones were calculated, so a lower one may have been missed.", "A guest that takes a host atom's site, and leaves that atom between the others, can count as this defect too, but the search often misses such forms. The values aren't compared with those of the two as separate defects, which may cost less.", "Only the nearest neighbours are listed, so longer bonds may be left out.", "Every value leaves out spin–orbit coupling, which in r²SCAN narrows the host's gap by 0.02 eV (0%).", "The host was relaxed with its symmetry kept. On a coarser k-mesh that both codes took, VASP's gap with the supercell's PAW files differs from our DFT code's in HSE06 by +0.041 eV (+0.7%), and in DD-RSH-CAM by +0.044 eV (+0.7%). The conduction-band bottom is set by our DFT code's gap, so depths below it from VASP's cells would change by as much against VASP's own.", "DD-RSH-CAM's share of exact exchange comes from the electronic permittivity in r²SCAN, and wasn't made self-consistent. Fitted to the screening in the random-phase approximation on r²SCAN's bands, its inverse range is 1.41 Å⁻¹.", "The search can still miss a lower structure. In 91 settled defects of a random sample, twelve further random starting structures at each charge that they held lowered the least energy at some Fermi level by over 0.1 eV in 11, in r²SCAN's first supercell. The median of those falls was 0.4 eV (17% of the gap), and the largest 1.9 eV. Counting unstable charges too, 27 of 424 states fell by over 0.1 eV. This record's values include no such further random structures.", "Our DFT code ran the hybrids, and any G₀W₀, on VASP's lattice, where its own r²SCAN has this crystal under a pressure of 3.3 GPa. ", "To scale any error here, 0.1 eV is 1.8% of this crystal's gap in HSE06. The tests and other runs of ours that the methods' notes cite mostly used earlier builds of the programs."], "on r²SCAN": ["Aligned by the mean electrostatic potential, HSE06's valence-band top lies 0.75 eV below r²SCAN's, and its conduction-band bottom 0.18 eV above r²SCAN's, whose gap is 4.52 eV with the supercell's settings. The 4f electrons of Dy are held in the core, so any band edge, level or trapping that they would bring is left out. Unless it is said below, a deep level stays put while those edges move, so its depth changes by that edge's shift.", "With r²SCAN, VASP also relaxed the states that are stable or nearly so in a larger supercell, of 160 atoms whose images lie 15.0 Å apart, and corrected them likewise. That changed their energies by 0.00 eV at +5, −0.04 eV at +4, +0.06 eV at +3, +0.04 eV at +2, +0.02 eV at +1, −0.03 eV at 0, −0.06 eV at −1, −0.10 eV at −2 and −0.22 eV at −3. The results include those changes, while the structures and the relaxation that follows a capture are the first cell's. Any other charge takes the change of the nearest one that was repeated. Counting from the valence-band top, the first cell alone gave (+5/+3) at 2.03 eV; (+3/+1) at 3.26 eV; (+1/−1) at 3.71 eV; (−1/−3) at 4.08 eV.", "The level (+5/+3) takes more than one electron at once (negative U), and there the charge +4 lies 1.15 eV higher. The level (+3/+1) takes more than one electron at once (negative U), and there the charge +2 lies 0.54 eV higher. The level (+1/−1) takes more than one electron at once (negative U), and there the charge 0 lies 0.28 eV higher. The level (−1/−3) takes more than one electron at once (negative U), and there the charge −2 lies 0.27 eV higher.", "At a charge of −3, it has 4 Dy at 2.47 to 2.95 Å and 2 O at 2.76 to 2.88 Å, and 2 O atoms have moved 2.4 to 2.9 Å away from it. At a charge of −1, it has 2 O at 1.93 Å. At a charge of +1, it has 2 O at 1.68 Å. At a charge of +3, it has 3 O at 1.61 Å, and one Dy atom has moved 1.1 Å away from it. At a charge of +5, it has 4 O at 1.55 Å, and 2 O atoms have moved 1.0 Å towards it.", "At a charge of −1 the defect can capture a hole from the valence-band top, which frees 3.39 eV. The atoms then move, by 2.2 amu^½ Å in mass-weighted distance, and give 1.03 eV to phonons, so the emission peaks at 2.36 eV. Of that relaxation, 0.32 eV is the correction for the cell's size, mostly for the ions' polarisation beyond it. The motion and its forces are only those within the cell. By the forces that set off that motion, the phonons' mean energy is 55 meV, and so the Huang–Rhys factor is 19. That makes the band 0.56 eV wide at half its height in the cold, and 0.63 eV at 300 K. The two states' parabolas cross 1.4 eV up, which is the classical barrier to capture without light. Any error in HSE06's gap passes into these energies. This capture is at the level (0/−1), 3.39 eV above the valence-band top and 2.06 eV below the conduction-band bottom. That isn't among the levels above, since the state at a charge of 0 misses being stable by 0.28 eV where it comes nearest. In that state, with one unpaired electron and 87% of the atoms' spin on one P, one Dy and two O, it has 2 O at 1.83 Å. Stiff modes rule the phonons' mean energy, so the Huang–Rhys factor is a lower bound. The hole is taken from its band's edge, though by this method it first traps itself in this crystal, by 0.48 eV, which would lower the zero-phonon line by as much. In our tests of an earlier version of this method in GaN, emission peaks were 0.15 to 0.9 eV too low, or 4 to 26% of its gap.", "At a charge of +5 the correction for the cell's size is 4.3 eV. It takes the charge as a point, and hasn't been tested here at so high a charge, so what rests on that state is less sure than usual.", "With the Fermi level at the valence-band top, the formation energy is −6.89 eV at a charge of +4. By these runs that charge is never stable.", "The size correction reaches 4.3 eV in the first supercell, so the energy at a charge of +5 and +3 is less sure. HSE06 often makes so wide a gap too narrow, by a few tenths of an eV or, in the widest, by over 2 eV, so levels may lie further from one edge or both than is given, and one just inside the true gap may be missed. The edges' error also passes into the formation energies of charged states, and of those with a shallow or localised carrier.", "The formation energies count from the elements at 0 K, and not from a real growth, since a compound that limits that is held out so that predictions can be checked on it. So they don't tell how readily the defect forms, and may be below zero."], "on HSE06": ["Our DFT code then relaxed the perfect cell and nine of the defect's structures in HSE06, on the same lattice. The perfect cell's atoms hardly moved. The valence-band top and the gap of 5.46 eV are HSE06's by our DFT code for the crystal's own cell, whose atoms were relaxed likewise, but on a k-mesh and with its symmetry kept. That widened the gap by 0.01 eV. The 4f electrons of Dy are held in the core, so any band edge, level or trapping that they would bring is left out.", "At each structure's end our DFT code searched for a lower electronic state, with the net spin free. The atoms were held in that search, so it can miss a state that is lower only once they have moved. For the states that count it found none more than 0.03 eV lower.", "With r²SCAN, VASP also relaxed the states that are stable or nearly so in a larger supercell, of 160 atoms whose images lie 15.0 Å apart, and corrected them likewise. That changed their energies by 0.00 eV at +5, −0.04 eV at +4, +0.06 eV at +3, +0.04 eV at +2, +0.02 eV at +1, −0.03 eV at 0, −0.06 eV at −1, −0.10 eV at −2 and −0.22 eV at −3. HSE06 wasn't run in that cell, and its energies at those charges are given the same changes. Any other charge takes the change of the nearest one that was repeated.", "As the Fermi level rises through the gap, the defect's charge goes from +5 to +3, then +1, then −1, then −3. (+5/+3) lies 2.07 eV above the valence-band top and 3.40 eV below the conduction-band bottom. It takes more than one electron at once (negative U), and there the charge +4 lies 1.30 eV higher. (+3/+1) lies 3.33 eV above the valence-band top and 2.14 eV below the conduction-band bottom. It takes more than one electron at once (negative U), and there the charge +2 lies 0.73 eV higher. (+1/−1) lies 3.72 eV above the valence-band top and 1.74 eV below the conduction-band bottom. It takes more than one electron at once (negative U), and there the charge 0 lies 0.36 eV higher. (−1/−3) lies 4.07 eV above the valence-band top and 1.39 eV below the conduction-band bottom. It takes more than one electron at once (negative U), and there the charge −2 lies 0.38 eV higher.", "Counting from the valence-band top, the study from r²SCAN's energies, in HSE06's gap of 5.45 eV on r²SCAN's structure, has (+5/+3) at 2.06 eV; (+3/+1) at 3.24 eV; (+1/−1) at 3.67 eV; (−1/−3) at 4.00 eV.", "At a charge of −3, it has 4 Dy at 2.48 to 2.96 Å and 2 O at 2.72 to 2.87 Å, and 2 O atoms have moved 2.4 to 2.9 Å away from it. At a charge of −1, it has 2 O at 1.92 Å. At a charge of +1, it has 2 O at 1.67 Å. At a charge of +3, it has 3 O at 1.61 Å, and one Dy atom has moved 1.1 Å away from it. At a charge of +5, it has 4 O at 1.54 Å, and 2 O atoms have moved 1.0 Å towards it.", "The defect's own relaxation in HSE06 gained 0.02 eV at +5, 0.03 eV at +4, 0.02 eV at +3, 0.02 eV at +2, 0.02 eV at +1, 0.02 eV at 0, 0.01 eV at −1, 0.02 eV at −2 and 0.02 eV at −3.", "The following capture's numbers are only for information, and aren't settled, since one of its two states isn't counted as stable. At a charge of −1 the defect can capture a hole from the valence-band top, which frees 3.36 eV. The atoms then move, by 2.3 amu^½ Å in mass-weighted distance, and give 1.18 eV to phonons, so the emission peaks at 2.18 eV. Of that relaxation, 0.33 eV is the correction for the cell's size, mostly for the ions' polarisation beyond it. The motion and its forces are only those within the cell. By the forces that set off that motion, the phonons' mean energy is 57 meV, and so the Huang–Rhys factor is 21. That makes the band 0.61 eV wide at half its height in the cold, and 0.68 eV at 300 K. The two states' parabolas cross 1.00 eV up, which is the classical barrier to capture without light. Any error in HSE06's gap passes into these energies. This capture is at the level (0/−1), 3.36 eV above the valence-band top and 2.10 eV below the conduction-band bottom. That isn't among the levels above, since the state at a charge of 0 misses being stable by 0.36 eV where it comes nearest. In that state, with one unpaired electron and 83% of the atoms' spin on one P, one Dy and two O, it has 2 O at 1.81 Å.", "At a charge of +5 the correction for the cell's size is 3.4 eV. It takes the charge as a point, and hasn't been tested here at so high a charge, so what rests on that state is less sure than usual.", "HSE06 often makes so wide a gap too narrow, by a few tenths of an eV or, in the widest, by over 2 eV, so levels may lie further from one edge or both than is given, and one just inside the true gap may be missed."], "on DD-RSH-CAM": ["Our DFT code then relaxed the perfect cell and nine of the defect's structures in DD-RSH-CAM, on the same lattice. The perfect cell's atoms hardly moved. The valence-band top and the gap of 6.73 eV are DD-RSH-CAM's by our DFT code for the crystal's own cell, whose atoms were relaxed likewise, but on a k-mesh and with its symmetry kept. That narrowed the gap by 0.01 eV. The 4f electrons of Dy are held in the core, so any band edge, level or trapping that they would bring is left out. DD-RSH-CAM's share of exact exchange falls from 100% at short range to 25% at long range, which is the inverse of the crystal's electronic permittivity, and is half way between at 0.3 Å.", "At each structure's end our DFT code searched for a lower electronic state, with the net spin free. The atoms were held in that search, so it can miss a state that is lower only once they have moved. For the states that count it found none more than 0.03 eV lower.", "With r²SCAN, VASP also relaxed the states that are stable or nearly so in a larger supercell, of 160 atoms whose images lie 15.0 Å apart, and corrected them likewise. That changed their energies by 0.00 eV at +5, −0.04 eV at +4, +0.06 eV at +3, +0.04 eV at +2, +0.02 eV at +1, −0.03 eV at 0, −0.06 eV at −1, −0.10 eV at −2 and −0.22 eV at −3. DD-RSH-CAM wasn't run in that cell, and its energies at those charges are given the same changes. Any other charge takes the change of the nearest one that was repeated.", "As the Fermi level rises through the gap, the defect's charge goes from +5 to +3, then +1, then −1, then −3. (+5/+3) lies 3.20 eV above the valence-band top and 3.52 eV below the conduction-band bottom. It takes more than one electron at once (negative U), and there the charge +4 lies 1.49 eV higher. (+3/+1) lies 4.36 eV above the valence-band top and 2.37 eV below the conduction-band bottom. It takes more than one electron at once (negative U), and there the charge +2 lies 0.78 eV higher. (+1/−1) lies 4.73 eV above the valence-band top and 1.99 eV below the conduction-band bottom. It takes more than one electron at once (negative U), and there the charge 0 lies 0.39 eV higher. (−1/−3) lies 5.03 eV above the valence-band top and 1.69 eV below the conduction-band bottom. It takes more than one electron at once (negative U), and there the charge −2 lies 0.41 eV higher.", "Counting from the valence-band top, the study from r²SCAN's energies, in HSE06's gap of 5.5 eV, has (+5/+3) at 2.06 eV; (+3/+1) at 3.24 eV; (+1/−1) at 3.67 eV; (−1/−3) at 4.00 eV. That puts (+5/+3) 3.39 eV, (+3/+1) 2.21 eV, (+1/−1) 1.78 eV and (−1/−3) 1.45 eV below HSE06's conduction-band bottom.", "At a charge of −3, it has 4 Dy at 2.47 to 2.97 Å and 2 O at 2.72 to 2.87 Å, and 2 O atoms have moved 2.4 to 2.9 Å away from it. At a charge of −1, it has 2 O at 1.91 Å. At a charge of +1, it has 2 O at 1.64 Å. At a charge of +3, it has 3 O at 1.59 Å, and one Dy atom has moved 1.1 Å away from it. At a charge of +5, it has 4 O at 1.52 Å, and 2 O atoms have moved 1.0 Å towards it.", "The defect's own relaxation in DD-RSH-CAM gained 0.09 eV at +5, 0.08 eV at +4, 0.05 eV at +3, 0.07 eV at +2, 0.06 eV at +1, 0.04 eV at 0, 0.02 eV at −1, 0.01 eV at −2 and 0.02 eV at −3.", "The following capture's numbers are only for information, and aren't settled, since one of its two states isn't counted as stable. At a charge of −1 the defect can capture a hole from the valence-band top, which frees 4.34 eV. The atoms then move, by 2.3 amu^½ Å in mass-weighted distance, and give 1.24 eV to phonons, so the emission peaks at 3.10 eV. Of that relaxation, 0.33 eV is the correction for the cell's size, mostly for the ions' polarisation beyond it. The motion and its forces are only those within the cell. By the forces that set off that motion, the phonons' mean energy is 59 meV, and so the Huang–Rhys factor is 21. That makes the band 0.63 eV wide at half its height in the cold, and 0.70 eV at 300 K. The two states' parabolas cross 1.9 eV up, which is the classical barrier to capture without light. Any error in DD-RSH-CAM's gap passes into these energies. This capture is at the level (0/−1), 4.34 eV above the valence-band top and 2.38 eV below the conduction-band bottom. That isn't among the levels above, since the state at a charge of 0 misses being stable by 0.39 eV where it comes nearest. In that state, with one unpaired electron and 85% of the atoms' spin on one P, one Dy and two O, it has 2 O at 1.78 Å.", "At a charge of +5 the correction for the cell's size is 3.5 eV. It takes the charge as a point, and hasn't been tested here at so high a charge, so what rests on that state is less sure than usual.", "In our tests on oxides of Zn, Cd or main-group metals, DD-RSH-CAM's gap was usually wider than the measured one, in nine of them by 0.7 eV on average. So this gap may be too wide, and levels may lie nearer one edge or both than is given."]}, "run_times": ["HSE06 single point, with a search for lower states, in our DFT code, 2 runs (80 to 81 atoms): 390 to 1,298 s each on 8 vCPUs (AMD EPYC, Intel Xeon).", "HSE06 relaxation, with a search for lower states, in our DFT code, 10 runs (80 to 81 atoms): 262 to 3,101 s each on 8 vCPUs (AMD EPYC, Intel Xeon).", "HSE06 band edges of the host in our DFT code (40 atoms): 62 s on 16 vCPUs (AMD EPYC).", "HSE06 relaxation of the host's own cell in our DFT code (40 atoms): 125 s on 8 vCPUs (AMD EPYC).", "HSE06 band edges of the host in our DFT code (40 atoms): 200 s on 8 vCPUs (Intel Xeon).", "DD-RSH-CAM single point, with a search for lower states, in our DFT code, 2 runs (80 to 81 atoms): 574 to 2,220 s each on 8 vCPUs (AMD EPYC, Intel Xeon).", "DD-RSH-CAM relaxation, with a search for lower states, in our DFT code, 10 runs (80 to 81 atoms): 232 to 4,715 s each on 8 vCPUs (AMD EPYC, Intel Xeon).", "DD-RSH-CAM band edges of the host in our DFT code (40 atoms): 78 s on 16 vCPUs (AMD EPYC).", "DD-RSH-CAM relaxation of the host's own cell in our DFT code (40 atoms): 244 s on 8 vCPUs (AMD EPYC).", "DD-RSH-CAM band edges of the host in our DFT code (40 atoms): 572 s on 8 vCPUs (Intel Xeon).", "HSE06 single point of a reference in our DFT code (4 atoms): 20 s on 8 vCPUs (AMD EPYC).", "r²SCAN single point, with a search for lower states, in our DFT code, 6 runs (80 to 81 atoms): 56 to 122 s each on 8 vCPUs (AMD EPYC, Intel Xeon).", "r²SCAN single point of a reference in our DFT code (4 atoms): 3 s on 8 vCPUs (AMD EPYC).", "G₀W₀ of the host in our DFT code (40 atoms): 27 s on 16 vCPUs (Intel Xeon).", "G₀W₀ of a doped supercell in our DFT code, 3 runs (81 atoms): 140 to 1,053 s each on 16 vCPUs (Intel Xeon)."]}